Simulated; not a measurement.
{"formula": "BaMg2IrZn", "space_group": "P4/mmm", "property": "Bader charges", "method": {"name": "r²SCAN, with Bader's analysis of the density", "program": "our DFT code", "known_error": "In our tests on over 100 crystals, our DFT code's and VASP's mean charges of an element differed by 0.01 e in the median, and by about 0.3 e at most, in perchlorates, where our DFT code's match a calculation with all the electrons."}, "notes": ["A Bader charge is not an oxidation state: in a salt it's usually smaller, and in an alloy it also counts how the atoms share the space.", "Our own script averages the atoms' charges, and gives any maximum of the density on a bond between two like atoms of a non-metal or metalloid to those atoms.", "Electrons between the atoms, as in an electride, count as an atom's unless the density has a maximum there.", "The values leave out spin–orbit coupling."], "structure": {"cell": {"a": 5.049, "c": 4.993}, "sites": [["Ba", "1a", 0, 0, 0], ["Mg", "2e", 0, 0.5, 0.5], ["Ir", "1d", 0.5, 0.5, 0.5], ["Zn", "1c", 0.5, 0.5, 0]], "relaxed_in": "r²SCAN", "starting_structure": "a calculated one from the Alexandria database"}, "values": {"mean_charges_e": {"Ba": 1.15, "Mg": 1.27, "Ir": -3.57, "Zn": -0.12}, "mean_basin_volumes_Å3": {"Ba": 30.9, "Mg": 10.7, "Ir": 51.6, "Zn": 23.4}}, "ground_state": {"method": "r²SCAN", "program": "our DFT code", "energy_above_hull_meV_per_atom": 43, "magnetic_order": "none"}, "run_times": {"this_property": ["Our DFT code, r²SCAN single point with Bader charges (5 atoms, 686 k-points): 13 s on 4 vCPUs (AMD EPYC)."]}}